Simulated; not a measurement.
{"formula": "InGaAlSb3", "space_group": "Imm2", "property": "doping limits", "method": {"name": "r²SCAN+rVV10 supercells of the charged native defects, at one k-point, corrected for their size, and set against HSE06's band edges", "program": "VASP 6.6.1, with our DFT code for the band edges and the permittivity, and pydefect 0.10.1 for the correction", "known_error": "Where two crystals' limits differed by 0.75 eV or more, the one with the lower value had reached the higher measured carrier density in 26 of 26 p-type pairs, mostly against three oxides, and 36 of 47 n-type ones, and in wide gaps the limits can be too hopeful by 0.7 eV or more."}, "notes": ["The limits are from vacancies of In, Ga, Al and Sb; interstitial In, Ga, Al and Sb; the antisites Sb on Ga, Sb on Al, Sb on In, Ga on Sb, Ga on Al, Ga on In, Al on Sb, In on Sb, In on Ga and In on Al. Net charges are in brackets, with any spin. With its electrons paired, each is taken at its usual charges, or, if it has none, at growing charges of both signs, up to one that is too great for it, and beyond 4 only as far as its ions' full charges lead. Unpaired electrons are tried where one of those states has a level for them. A listed state needn't be the defect's stable one anywhere in the gap, and at a high charge may include carriers that the host traps beside it. The supercell has 54 atoms, and its images lie 13.3 Å apart. There, at one mean-value k-point, away from Γ, VASP relaxed 86 defect structures with PBEsol, and then, with r²SCAN+rVV10, each defect's best at each charge that it held. A relaxation stops, often at its first step in the second functional, once it is predicted to gain under 4 meV more in the first or 8 meV in the second, and that gain is counted. One that runs out of steps may have up to 50 meV left. The size correction (after Kumagai and Oba) uses a static permittivity of 14.6 to 14.9 by axis.", "A limit is the Fermi level at which the first of these native defects costs nothing, and says nothing of whether a dopant dissolves or is shallow.", "The remaining notes are on the crystal's structure and ground state.", "Without spin–orbit coupling, a narrow gap in r²SCAN+rVV10 of a compound of Sb, Te, Hg or Tl can be too wide as well as too narrow.", "With spin–orbit coupling a gap in r²SCAN+rVV10 is usually too narrow, so it needn't be nearer the real one than the gap without."], "caution": "Some of these results are doubtful; see the notes after them.", "structure": {"cell": {"a": 4.417, "b": 4.424, "c": 18.834}, "sites": [["In", "2a", 0, 0, 0], ["Ga", "2a", 0, 0, 0.3305], ["Al", "2a", 0, 0, 0.6705], ["Sb", "2b", 0, 0.5, 0.2509], ["Sb", "2b", 0, 0.5, 0.5911], ["Sb", "2b", 0, 0.5, 0.9095]], "relaxed_in": "r²SCAN+rVV10", "starting_structure": "a calculated one from the Materials Project"}, "values": {"host_band_gap_eV": 0.95, "p_type_limit_above_valence_band_eV": -0.73, "n_type_limit_below_conduction_band_eV": -0.2, "growth_for_these_limits": "the best for each doping"}, "ground_state": {"method": "r²SCAN+rVV10", "program": "our DFT code", "energy_above_hull_meV_per_atom": 13, "magnetic_order": "none"}, "notes_on_the_results": {"notes": ["Aligned by the mean electrostatic potential, HSE06's valence-band top lies 0.16 eV below r²SCAN+rVV10's, and its conduction-band bottom 0.17 eV above r²SCAN+rVV10's, whose gap is 0.62 eV with the supercell's settings. These values leave out spin–orbit coupling, which narrows the ground state's gap by 0.20 eV. The chemical potentials are bounded by the crystal's competing phases, calculated in our DFT code with r²SCAN+rVV10 at 0 K. Any lower form of its own formula is ignored. These energies put the crystal 13 meV per atom above its competing phases of other formulas, which is within the functional's error, so it is taken as level with them, which narrows the chemical potentials' range or fixes them.", "p-type limit: −0.73 eV, counted from the valence-band top into the gap, and so inside the band. Only with the Fermi level there would Sb on In (2+) cost nothing. This is with chemical potentials, counted from the elements at 0 K, of 0.00 eV for In, 0.00 eV for Ga, −0.06 eV for Al and −0.41 eV for Sb, in equilibrium with elemental Ga, elemental In, solid GaSb from the Materials Project and solid InAlSb₂ from Alexandria.", "In that growth, with the Fermi level at the valence-band top, the formation energies, in the order in which the donors would pin it, are 1.46 eV for Sb on In (2+), 1.47 eV for Sb on Ga (2+), 1.50 eV for Sb on Al (2+), 2.38 eV for interstitial Al (3+), 2.44 eV for interstitial In (3+), 1.91 eV for interstitial Al (2+, spin 1/2), 1.91 eV for interstitial In (2+, spin 1/2), 1.16 eV for interstitial Ga (+), 3.66 eV for interstitial Sb (3+), 1.63 eV for Sb on In (+, spin 1/2), 1.65 eV for interstitial In (+), 3.34 eV for interstitial Sb (2+, spin 1/2), 1.68 eV for Sb on Ga (+, spin 1/2), 1.71 eV for Sb on Al (+, spin 1/2), 1.79 eV for interstitial Al (+), 1.80 eV for the Sb vacancy (+) and 3.06 eV for interstitial Sb (+). Where a defect costs more at a greater charge, by these energies it never takes that charge with the Fermi level in the gap. Sb on In (2+) has 4 Sb at 2.86 Å, where In had 4 Sb at 2.79 Å.", "n-type limit: −0.20 eV, counted from the conduction-band bottom into the gap, and so inside the band. Only with the Fermi level there would the Al vacancy (3−), the In vacancy (3−), Ga on Sb (2−) and the Ga vacancy (3−) cost nothing. By HSE06's edges that is too near the edge to tell whether n-type doping is hindered. This is with chemical potentials, counted from the elements at 0 K, of −0.27 eV for In, −0.25 eV for Ga, −0.29 eV for Al and −0.16 eV for Sb, in equilibrium with solid GaSb from the Materials Project and solid InAlSb₂ from Alexandria. The limit depends on how stable solid InAlSb₂ really is, for which only a predicted structure was used.", "In that growth, with the Fermi level at the conduction-band bottom, the formation energies, in the order in which the acceptors would pin it, are 0.61 eV for the Al vacancy (3−), 0.61 eV for the In vacancy (3−), 0.40 eV for Ga on Sb (2−), 0.61 eV for the Ga vacancy (3−), 0.85 eV for Al on Sb (2−), 0.91 eV for In on Sb (2−), 0.97 eV for the In vacancy (2−, spin 1/2), 0.98 eV for the Al vacancy (2−, spin 1/2), 1.00 eV for the Ga vacancy (2−, spin 1/2), 2.15 eV for the Sb vacancy (4−, spin 1/2), 1.72 eV for the Sb vacancy (3−), 0.69 eV for Ga on In (−, spin 1/2), 0.74 eV for Ga on Sb (−, spin 1/2), 1.61 eV for Ga on In (2−), 1.78 eV for the Sb vacancy (2−, spin 1/2), 1.04 eV for In on Sb (−, spin 1/2), 1.17 eV for Al on Sb (−, spin 1/2), 4.89 eV for interstitial Sb (3−), 1.79 eV for the Sb vacancy (−), 4.05 eV for interstitial Sb (2−, spin 1/2) and 2.84 eV for interstitial Sb (−). Where a defect costs more at a greater charge, by these energies it never takes that charge with the Fermi level in the gap. Around the Al vacancy (3−), its 4 nearest Sb (at first 2.67 Å away) move by 0.2 to 0.5 Å inwards.", "The Sb vacancy (3+), the Sb vacancy (2+), interstitial Ga (3+) and interstitial Ga (2+) are left out, since each doesn't hold that charge here, and takes electrons from the valence band or from distant atoms. Ga on Al (2−), Ga on Al (−), In on Ga (2−), In on Ga (−), In on Al (2−) and In on Al (−) are left out, since each doesn't hold that charge here, and gives electrons to the conduction band or to distant atoms. Whether a defect holds a charge was tested only in PBEsol or r²SCAN, so a state that is left out might be held with the Fermi level between r²SCAN's band edge and HSE06's. Both limits lie beyond r²SCAN's own band edges, so such a state could pin the Fermi level sooner. A hole or an electron in a wide orbital that is made of a band's own states is taken to move with that band's edge from r²SCAN to HSE06. The formation energies above include that change, which is 0.31 eV for interstitial Sb (3+), 0.31 eV for interstitial Al (3+), 0.16 eV for interstitial Al (2+, spin 1/2), 0.31 eV for interstitial In (3+), 0.16 eV for interstitial In (2+, spin 1/2), 0.16 eV for the Ga vacancy (2−, spin 1/2), 0.16 eV for the Al vacancy (2−, spin 1/2), 0.16 eV for the In vacancy (2−, spin 1/2), 0.33 eV for interstitial Sb (3−), 0.17 eV for interstitial Sb (2−, spin 1/2), 0.33 eV for Ga on In (2−) and 0.17 eV for Ga on In (−, spin 1/2). Far inside a band, a charge state that wasn't calculated can form first. So may one that the defect doesn't hold at the band's edge. Such a limit can therefore be too hopeful, by up to about 1 eV."]}, "run_times": {"this_property": ["Our DFT code, r²SCAN single point, 2 runs (6 atoms): 11 s (48 k-points) and 31 s (200 k-points) on 4 vCPUs (AMD EPYC).", "Our DFT code, r²SCAN single point with band energies, 2 runs (6 atoms, 147 k-points): 13 s (bands at 4 k-points) and 29 s (bands at 110 k-points) on 4 vCPUs (AMD EPYC).", "Our DFT code, HSE06 single point with band energies (6 atoms, 72 k-points, bands at 2 k-points): 49 s on 16 vCPUs (AMD EPYC).", "Our DFT code, r²SCAN single point with band energies (6 atoms, 147 k-points, bands at 4 k-points): 10 s on 4 vCPUs (AMD EPYC).", "Our DFT code, r²SCAN DFPT Γ-point phonons, permittivity and Born charges with their ground state (6 atoms, 200 k-points, further k-points of its own for the field's response): 73 s on 16 vCPUs (AMD EPYC).", "pydefect, finite-size charge corrections, 125 runs: 2 to 3 s each on 4 vCPUs (AMD EPYC), summing to 4.3 min.", "Its runs, timed or not, include those on the perfect crystal, and any on an element, but not those behind its hull of competing phases."]}}